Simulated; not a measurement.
{"formula": "YPd6Au2", "space_group": "P4_2/mnm", "property": "orbital make-up of the electronic states", "method": {"name": "r²SCAN, with Löwdin's projections of the states", "program": "our DFT code", "known_error": "In our tests on 61 crystals, our DFT code and VASP agreed within 0.05 eV on a centre and 1 point on a share nine times in ten, but another choice of orbitals often changes a share by 10 to 60% of itself, and typically moves a centre by 0.1 eV, or by 0.3 for an early metal's d and 0.7 for a metal's p."}, "notes": ["Our DFT code projects the states on free atoms' orbitals, made orthogonal by Löwdin's method, and our own script averages over energy, so counts and shares are approximate.", "A shell's centre is the mean energy of the middle 80% of its filled states, over all its element's atoms, and its marks are the means around their 10% and 90% points. Its count includes its share of the bonds, so a formally empty shell has one too.", "Energies are from the Fermi level, and states are counted down to −12 eV, or −17 for Y 4d. A shell may have gaps between its marks, so its centre is a mean and needn't be a level. Weight in a distant band can pull a mark far out, and the centre too.", "Densities of states are of both spins, and are converged to about 5%, except beside narrow peaks and in dips. Those at the Fermi level are averaged over about 0.1 eV, so beside a steep edge they take in its tail.", "The rest of the states lies in shells that aren't named, such as most elements' outer s, or in no orbital, as between the atoms. Most metals' empty p shells aren't projected on, so their neighbours' counts and shares take in part of that weight.", "The d shell of Y is wide enough to take in part of the neighbours' states, so its weight in the filled states and at the Fermi level can be too high.", "These states are calculated without spin–orbit coupling, which would split Au 5d."], "values": {"filled_shells": {"Y 4d": {"electrons_per_atom": 2.0, "centre_eV": -3.13, "lower_mark_eV": -5.5, "upper_mark_eV": -1.0}, "Pd 4d": {"electrons_per_atom": 9.4, "centre_eV": -2.29, "lower_mark_eV": -4.5, "upper_mark_eV": -0.7}, "Au 5d": {"electrons_per_atom": 9.7, "centre_eV": -4.34, "lower_mark_eV": -5.3, "upper_mark_eV": -1.8}}, "states_at_the_fermi_level_per_eV_per_atom": 0.39, "mean_states_per_eV_per_atom_in_ranges_from_the_fermi_level": {"−1.5 to 0 eV": 1.46, "−0.3 to 0 eV": 0.62, "0 to 0.3 eV": 0.35, "0 to 1.5 eV": 0.28}, "shares_at_the_fermi_level_percent": {"Pd 4d": 62, "Y 4d": 6, "Au 5d": 5, "the rest": 27}, "states_at_the_fermi_level_per_eV_per_atom_of_its_element": {"Y 4d": 0.23, "Pd 4d": 0.36, "Au 5d": 0.084}}, "structure": {"cell": {"a": 8.464, "c": 4.145}, "sites": [["Y", "2a", 0, 0, 0], ["Pd", "4f", 0.3343, 0.3343, 0], ["Pd", "8i", 0.005, 0.3362, 0], ["Au", "4g", 0.3239, 0.6761, 0]], "relaxed_in": "r²SCAN", "starting_structure": "a calculated one from the Alexandria database"}, "ground_state": {"method": "r²SCAN", "program": "our DFT code", "energy_above_hull_meV_per_atom": 0, "magnetic_order": "none"}, "notes_on_the_results": {"notes": ["Within 1.5 eV of the Fermi level the density of states, per eV and atom and averaged over about 0.1 eV, is highest (2.36) at −1.10 eV. Within 1.5 eV of the Fermi level it is lowest (0.20) at +1.35 eV."]}, "run_times": {"this_property": ["Our DFT code, r²SCAN single point with density of states (18 atoms, 225 k-points, 1,024-point k-mesh for the density of states): 72 s on 16 vCPUs (Intel Xeon)."]}}